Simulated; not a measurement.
{"property": "how strain changes a hop's barrier", "host": "C54 TiSi2", "formula": "TiSi2", "defect": "Mn on a site of Ti paired with a vacancy of Ti", "symbol": "Mn_Ti–v_Ti", "method": "Plane-wave PAW DFT, in a supercell of 96 sites with 4×4×4 k-points, Methfessel–Paxton smearing of 0.2 eV and the defect's own symmetry, at 0 K and without vibrations, dispersion or spin–orbit coupling. The starts are the lowest form and the highest saddle of the lowest path for long-range travel that a search with elastic bands had found in r²SCAN, without strain and with an older build. That path keeps the vacancy within 4.9 Å of the guest. PBEsol relaxed the atoms to 0.005 eV/Å without strain, and to 0.01 at each strain of the series. The saddle, to twice those forces, came from a minimum-mode search on 2×2×2 k-points that tested its curvature and order once but not its ends, and was mostly followed by relaxations across that mode and our own Newton steps along it. r²SCAN and RPBE each moved the atoms again, without strain. Each method has its own lattice and elastic constants, and its cutoff's middle is 390 eV in PBEsol, 570 eV in r²SCAN and 390 eV in RPBE. Each relaxed cell was searched for lower electronic states of that symmetry. A strained one starts from the unstrained structure and magnetic order, so another form may come lower under strain. Dipoles come from the stress less the perfect supercell's, averaged over the defect's own symmetry.", "known_error": "This kind missed its check against measurements. The main methods missed five measured migration volumes, all small and four of them in metals, by 93% of their mean size on average, and one in its sign. PBEsol came within 15% on average of ten activation volumes of diffusion in Cu, Ag, Au and Al, but those are mostly the vacancy's formation. Five interstitials' anisotropies at rest in bcc metals came within 4% on average, though four were measured only as one range. No compound or saddle's anisotropy was checked. The k-mesh suits the barrier and the migration volume, in which its error mostly cancels, but is coarse for each state's own relaxation volume and dipole. ", "definitions": "Strain and stress are positive in tension. The conventional cell's a lies along x and its b in the plane of x and y, and tensors are listed as xx, yy, zz, yz, xz and xy. The elastic dipole is minus the formation energy's slope in the strain, with the atoms' chemical potentials fixed. The relaxation volume is that energy's slope in the pressure, where 1 Å³ is 6.24 meV/GPa. It's the crystal's change of volume at a fixed number of sites. An atom's listed neighbours are only its nearest, and may leave out bonds that are over about a tenth longer. So these volumes and the series leave out the new site that a vacancy's atom may take elsewhere, which its formation volume and enthalpy would include. The barrier is the saddle's energy over the lowest form's, which needn't lie beside it, and leaves out the defect's formation. The migration dipole is the saddle's less the mean over the lowest form's orientations, and a positive migration volume means that pressure raises the barrier. Under biaxial strain the crystal is a film on the named plane with a free face, and under uniaxial stress a bar along the named direction with free sides, both by linear elasticity.", "notes": ["In this host the slopes under biaxial strain or uniaxial stress may depend on the k-mesh. In three of eight repeats on a finer k-mesh in non-cubic metals, a single defect's slope under biaxial strain or uniaxial stress moved by 12 to 17%, while its volume held.", "Another saddle on the path lay within 0.15 eV of this one, and could become the highest under strain.", "The series changes the barrier by more than the margin at which the search met another form and another path's top. No such rival was strained, so at the larger strains this needn't be the barrier to travel.", "Without strain, one such path runs only along one line, or any equivalent one, and the search found none as low that spreads further."], "host_crystal": {"space_group": "Fddd", "a_b_c_Å": {"PBEsol": [4.761, 8.179, 8.499], "r²SCAN": [4.779, 8.228, 8.52], "RPBE": [4.836, 8.321, 8.611]}, "volume_per_atom_Å3": {"PBEsol": 13.79, "r²SCAN": 13.96, "RPBE": 14.44}, "bulk_modulus_GPa": {"PBEsol": 151, "r²SCAN": 147, "RPBE": 133}, "elastic_constants_in_PBEsol_GPa": {"C11": 336, "C12": 31, "C13": 87, "C22": 338, "C23": 27, "C33": 428, "C44": 76, "C55": 111, "C66": 124}}, "lowest_form": {"structure_in_PBEsol": {"point_group_within_0.04_Å": "1", "in_words": "One Mn has 10 Si at 2.44 to 2.72 Å, and lies on a site of Ti, which in the perfect crystal has 10 neighbours at a mean 2.66 Å. A site of Ti, which in the perfect crystal has 10 neighbours at a mean 2.66 Å, is empty, with 4 Si at 2.38 to 2.42 Å and 6 Si at 2.70 to 2.74 Å from its middle.", "nearest_atoms_Å": ["Mn 0.60 1.03 1.07", "Si 0.49 -0.40 -3.08", "Si 0.51 -1.59 0.96", "Si -1.71 -0.40 0.95", "Si -1.72 -1.67 -3.12", "Si 1.75 1.71 3.12", "Si 1.74 0.33 -0.98", "Si -0.60 0.30 3.10", "Si -0.57 1.70 -1.01", "Si 1.74 -2.35 -1.10", "Si 0.59 3.72 1.06", "Si -1.77 2.33 1.07", "Si 2.95 -0.32 1.08", "Si 2.96 2.36 1.04", "Si -2.97 0.30 -1.09", "Si -2.98 -2.39 -1.06", "Si -0.62 -3.77 -1.08"]}, "change_in_the_cell's_moment_μB": {"PBEsol": 0.0, "r²SCAN": 1.6, "RPBE": 0.0}, "guest's_moment_μB": {"PBEsol": 0.0, "r²SCAN": 2.1, "RPBE": 0.0}, "Bader_charges_and_volumes_in_PBEsol": "Mn +0.03 e and 12.2 Å³; the perfect host's Si -0.54 e and 15.6 Å³; the perfect host's Ti +1.08 e and 10.2 Å³", "elastic_dipole_eV": {"PBEsol": [-14.6, -9.6, -11.5, 1.6, 0.0, 0.7], "r²SCAN": [-13.1, -6.7, -8.9, 1.3, 0.0, 0.5], "RPBE": [-13.6, -8.6, -10.9, 1.4, 0.0, 0.6]}, "relaxation_volume_Å3": {"PBEsol": -12.5, "r²SCAN": -10.3, "RPBE": -13.1}}, "saddle": {"structure_in_PBEsol": {"point_group_within_0.04_Å": "1", "in_words": "One Mn has 9 Si at 2.45 to 2.73 Å, and lies on a site of Ti, which in the perfect crystal has 10 neighbours at a mean 2.66 Å. One Ti lies between the sites, with 4 Si at 2.38 to 2.50 Å. A site of Ti, which in the perfect crystal has 10 neighbours at a mean 2.66 Å, is empty, with 2 Si at 2.40 Å, 6 Si at 2.68 to 2.79 Å, 1 Si at 3.01 Å and 1 Si at 3.16 Å from its middle. A site of Ti, which in the perfect crystal has 10 neighbours at a mean 2.66 Å, is empty, with 2 Si at 2.40 Å, 6 Si at 2.69 to 2.85 Å and 2 Si at 3.01 to 3.02 Å from its middle. The host's other largest moves are Si by 0.45 Å and Si by 0.31 Å.", "nearest_atoms_Å": ["Mn 2.24 -2.31 0.80", "Ti -0.70 0.70 -0.24", "Si 1.29 1.22 -1.43", "Si -2.82 0.40 0.83", "Si 0.91 2.48 2.82", "Si -1.31 1.14 2.78", "Si -2.47 -0.85 -3.38", "Si -0.23 0.48 -3.34", "Si -0.05 -1.33 0.93", "Si 3.38 -2.97 -1.27", "Si 3.37 -1.57 2.86", "Si 1.03 -3.00 2.85", "Si -1.39 2.79 -1.43", "Si 1.06 -1.44 -1.25", "Si 2.16 0.31 0.77", "Si 2.21 -4.97 0.77", "Si -2.55 3.07 0.76", "Si 4.59 -3.61 0.81", "Si 4.59 -0.94 0.78", "Si 2.21 3.18 0.76"]}, "change_in_the_cell's_moment_μB": {"PBEsol": 0.0, "r²SCAN": 1.4, "RPBE": 0.0}, "guest's_moment_μB": {"PBEsol": 0.0, "r²SCAN": 2.1, "RPBE": 0.0}, "Bader_charges_and_volumes_in_PBEsol": "Mn +0.04 e and 12.0 Å³; Ti +1.09 e and 12.0 Å³", "elastic_dipole_eV": {"PBEsol": [-6.0, -2.5, -2.1, -5.4, -7.9, -2.0], "r²SCAN": [-3.6, 0.8, 0.4, -5.1, -7.7, -1.9], "RPBE": [-4.7, -1.2, -1.8, -4.9, -6.8, -2.0]}, "relaxation_volume_Å3": {"PBEsol": -3.8, "r²SCAN": -0.9, "RPBE": -3.1}}, "hop": {"largest_moves_between_its_ends": "Ti by (-1.2, -2.1, -2.2) Å", "barrier_eV": {"PBEsol": 4.11, "r²SCAN": 4.09, "RPBE": 3.82}, "migration_dipole_eV": {"PBEsol": [8.7, 7.1, 9.3, -5.4, -7.9, -2.0], "r²SCAN": [9.5, 7.5, 9.3, -5.1, -7.7, -1.9], "RPBE": [8.9, 7.4, 9.1, -4.9, -6.8, -2.0]}, "migration_volume_Å3": {"PBEsol": 8.7, "r²SCAN": 9.4, "RPBE": 10.0}, "slopes_of_the_barrier": {"meV_per_%_of_biaxial_strain": {"(0 0 1)": {"PBEsol": -132, "r²SCAN": -146, "RPBE": -139}}, "meV_per_%_of_strain_under_uniaxial_stress": {"[1 0 0]": {"PBEsol": -63, "r²SCAN": -73, "RPBE": -66}}}, "classical_rates_with_an_assumed_prefactor_of_1e13_per_s": {"at_400_°C": {"log10_of_hops_per_s": {"PBEsol": -17.7, "r²SCAN": -17.6, "RPBE": -15.6}, "factor_at_1_GPa_of_pressure": {"PBEsol": 0.39, "r²SCAN": 0.36, "RPBE": 0.34}, "range_of_the_methods_in_decades": 2.2}}}, "agreement_of_the_methods": "Each of the defect's volumes and slopes has 3 methods. Of the 5 that aren't close to zero, they agree on every sign, and their range is a median 14% of the largest size. With PBEsol on 6×6×6 k-points, the migration volume is 8.7 Å³ against 8.7, which differs by 0% of the host's volume per atom. Its dipole's components change by up to 0.2 eV and its principal values by 0.2, of at most 17.7. The barrier there is 4.10 eV against 4.11, a change of 0.2%.", "series_in_PBEsol": {"hydrostatic_pressure": {"volume_change_%": [-1.5, 0.0, 1.5], "pressure_GPa": [2.35, 0.0, -2.19], "lowest_form": {"mean_distance_from_Mn_to_its_10_nearest_Si_Å": [2.585, 2.598, 2.611], "mean_distance_from_an_empty_site_of_Ti_to_its_neighbours_Å": [2.573, 2.589, 2.606]}, "saddle": {"mean_distance_from_Mn_to_its_9_nearest_Si_Å": [2.556, 2.567, 2.578], "mean_distance_from_an_empty_site_of_Ti_to_its_neighbours_less_any_that_has_left_its_site_Å": [2.718, 2.735, 2.752]}, "barrier_eV": [4.228, 4.106, 3.982]}, "biaxial_strain_on_(0 0 1)": {"strain_%": [-2.0, -1.0, 0.0, 1.0, 2.0], "stress_GPa": [-7.89, -3.73, 0.0, 3.33, 6.28], "volume_change_per_unit_strain": 1.73, "lowest_form": {"mean_distance_from_Mn_to_its_10_nearest_Si_Å": [2.562, 2.58, 2.598, 2.616, 2.634], "mean_distance_from_an_empty_site_of_Ti_to_its_neighbours_Å": [2.552, 2.57, 2.589, 2.608, 2.627]}, "saddle": {"mean_distance_from_Mn_to_its_9_nearest_Si_Å": [2.542, 2.555, 2.567, 2.579, 2.589], "mean_distance_from_an_empty_site_of_Ti_to_its_neighbours_less_any_that_has_left_its_site_Å": [2.692, 2.713, 2.735, 2.757, 2.78]}, "barrier_eV": [4.321, 4.226, 4.106, 3.962, 3.8]}, "uniaxial_stress_along_[1 0 0]": {"strain_%": [-1.0, 0.0, 1.0], "stress_GPa": [-3.27, 0.0, 3.06], "volume_change_per_unit_strain": 0.73, "lowest_form": {"mean_distance_from_Mn_to_its_10_nearest_Si_Å": [2.59, 2.598, 2.606], "mean_distance_from_an_empty_site_of_Ti_to_its_neighbours_Å": [2.582, 2.589, 2.597]}, "saddle": {"mean_distance_from_Mn_to_its_9_nearest_Si_Å": [2.564, 2.567, 2.57], "mean_distance_from_an_empty_site_of_Ti_to_its_neighbours_less_any_that_has_left_its_site_Å": [2.724, 2.735, 2.745]}, "barrier_eV": [4.163, 4.106, 4.038]}}, "run_times": ["PBEsol relaxation and search for lower states of the perfect supercell, in the DFT code, 2 runs (96 atoms): 91 to 112 s each on 32 vCPUs (AMD EPYC).", "PBEsol relaxation and search for lower states, in the DFT code, 2 runs (95 atoms): 387 to 592 s each on 32 vCPUs (Intel Xeon).", "PBEsol relaxations and searches for lower states under strain of the perfect supercell, in the DFT code, 3 runs (96 atoms): 197 to 378 s each on 32 vCPUs (AMD EPYC).", "PBEsol relaxations and searches for lower states under strain, in the DFT code, 3 runs (95 atoms): 581 to 752 s each on 32 vCPUs (AMD EPYC, Intel Xeon).", "PBEsol saddle search, in the DFT code (95 atoms): 359 s on 32 vCPUs (Intel Xeon).", "PBEsol saddle search and search for lower states, in the DFT code, 2 runs (95 atoms): 262 to 580 s each on 32 vCPUs (AMD EPYC, Intel Xeon).", "PBEsol saddle searches and searches for lower states under strain, in the DFT code, 3 runs (95 atoms): 604 to 934 s each on 32 vCPUs (Intel Xeon).", "r²SCAN relaxation and search for lower states of the perfect supercell, in the DFT code (96 atoms): 141 s on 32 vCPUs (AMD EPYC).", "r²SCAN relaxation and search for lower states, in the DFT code (95 atoms): 551 s on 32 vCPUs (AMD EPYC).", "r²SCAN saddle search and search for lower states, in the DFT code (95 atoms): 1,250 s on 32 vCPUs (Intel Xeon).", "RPBE relaxation and search for lower states of the perfect supercell, in the DFT code (96 atoms): 89 s on 32 vCPUs (AMD EPYC).", "RPBE relaxation and search for lower states, in the DFT code (95 atoms): 242 s on 32 vCPUs (AMD EPYC).", "RPBE saddle search and search for lower states, in the DFT code (95 atoms): 449 s on 32 vCPUs (AMD EPYC).", "PBEsol relaxation and search for lower states, in the DFT code, in which at least one calculation stopped for want of memory (95 atoms): 742 s on 32 vCPUs (AMD EPYC).", "PBEsol saddle search and search for lower states, in the DFT code, in which at least one calculation stopped for want of memory: 419 s on 32 vCPUs (Intel Xeon)."]}